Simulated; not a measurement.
{"formula": "Sr2Pd3PtSb4", "space_group": "P-4m2", "property": "Bader charges", "method": {"name": "r²SCAN, with Bader's analysis of the density", "program": "our DFT code", "known_error": "In our tests on over 100 crystals, our DFT code's and VASP's mean charges of an element differed by 0.01 e in the median, and by about 0.3 e at most, in perchlorates, where our DFT code's match a calculation with all the electrons."}, "notes": ["Sites are numbered by element in the order of the structure's list, and are given only where an element's atoms differ by 0.05 e or more.", "A Bader charge is not an oxidation state: in a salt it's usually smaller, and in an alloy it also counts how the atoms share the space.", "Our own script averages the atoms' charges, and gives any maximum of the density on a bond between two like atoms of a non-metal or metalloid to those atoms.", "Electrons between the atoms, as in an electride, count as an atom's unless the density has a maximum there.", "The values leave out spin–orbit coupling."], "values": {"mean_charges_e": {"Sr": 1.45, "Pd": -0.67, "Pt": -0.98, "Sb": 0.02}, "charges_of_unlike_sites_e": {"Pd1": -0.53, "Pd2": -0.74, "Sb1": 0.0, "Sb2": -0.01, "Sb3": 0.05}, "mean_basin_volumes_Å3": {"Sr": 19.5, "Pd": 22.5, "Pt": 25.4, "Sb": 25.6}}, "structure": {"cell": {"a": 4.679, "c": 10.711}, "sites": [["Sr", "2g", 0, 0.5, 0.2408], ["Pd", "1a", 0, 0, 0], ["Pd", "2g", 0, 0.5, 0.6282], ["Pt", "1b", 0.5, 0.5, 0], ["Sb", "1c", 0.5, 0.5, 0.5], ["Sb", "1d", 0, 0, 0.5], ["Sb", "2g", 0, 0.5, 0.8746]], "relaxed_in": "r²SCAN", "starting_structure": "a calculated one from the Alexandria database"}, "ground_state": {"method": "r²SCAN", "program": "our DFT code", "energy_above_hull_meV_per_atom": 12, "magnetic_order": "none"}, "run_times": {"this_property": ["Our DFT code, r²SCAN single point with Bader charges (10 atoms, 384 k-points): 46 s on 4 vCPUs (AMD EPYC)."]}}